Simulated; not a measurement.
{"series": "The ions of Mo(OH)X, in the gas", "what_changes": "the ligand X", "about": "These values are gathered from the members' own records, and the series may have further members that aren't given here. A pair of members is compared in the methods that have both. The methods disagree on it if two put it in opposite orders, each by more than any stated margin, and it's otherwise too close to tell if one is within that margin. Signs are counted likewise. A percentage is null where the mean size is within the margin. Agreement between methods doesn't show that they're right.", "quantities": [{"quantity": "the vertical ionisation energy, in eV", "methods_and_checks": ["Single points in PySCF, in a triple-zeta basis with diffuse functions (quadruple zeta for CCSD(T)), on ωB97X-D3(BJ) structures, with a shared spin–orbit shift and, unless the value is vertical, zero-point energy. A member may never have been made. The check that follows covers only the members that are marked as within it. On 24 measured vertical ionisation energies of transition metals' compounds (d⁰ and d¹⁰ halides and oxides, metallocenes and two carbonyls), ωB97M-V is off by a mean of 0.22 eV (2.3%), which passes the limit of 5% that was set beforehand, as do its trends."], "members": [{"member": "MoCp(OH) (X = Cp)", "ωB97M-V": 6.34, "PBE0-D3(BJ)": 6.23, "r²SCAN-D4": 6.21, "B2GP-PLYP-D3(BJ)": 6.32, "CCSD(T)": 6.35}, {"member": "MoF(OH) (X = F)", "ωB97M-V": 8.25, "PBE0-D3(BJ)": 8.36, "r²SCAN-D4": 8.34, "B2GP-PLYP-D3(BJ)": 8.3, "CCSD(T)": 8.39}, {"member": "MoCl(OH) (X = Cl)", "ωB97M-V": 8.28, "PBE0-D3(BJ)": 8.31, "r²SCAN-D4": 8.25, "B2GP-PLYP-D3(BJ)": 8.26, "CCSD(T)": 8.34}, {"member": "Mo(OH)2 (X = OH, hydroxo)", "ωB97M-V": 7.82, "PBE0-D3(BJ)": 7.92, "r²SCAN-D4": 7.99, "B2GP-PLYP-D3(BJ)": 7.87, "CCSD(T)": 7.98}], "agreement": {"margin": 0.05, "all methods": {"on_each_member's_sign": {"agree": 4, "disagree": 0}, "on_each_pair's_order": {"agree": 5, "disagree": 0, "too_close_to_tell": 1}}, "PBE0-D3(BJ) against ωB97M-V": {"on_each_member's_sign": {"agree": 4, "disagree": 0}, "on_each_pair's_order": {"agree": 5, "disagree": 0, "too_close_to_tell": 1}, "mean_difference": 0.0325, "mean_absolute_difference_as_percent_of_the_mean_size": 1.1, "mean_absolute_difference_in_changes_between_members_as_percent_of_their_mean_size": 11.7}, "r²SCAN-D4 against ωB97M-V": {"on_each_member's_sign": {"agree": 4, "disagree": 0}, "on_each_pair's_order": {"agree": 5, "disagree": 0, "too_close_to_tell": 1}, "mean_difference": 0.025, "mean_absolute_difference_as_percent_of_the_mean_size": 1.4, "mean_absolute_difference_in_changes_between_members_as_percent_of_their_mean_size": 16.3}, "B2GP-PLYP-D3(BJ) against ωB97M-V": {"on_each_member's_sign": {"agree": 4, "disagree": 0}, "on_each_pair's_order": {"agree": 5, "disagree": 0, "too_close_to_tell": 1}, "mean_difference": 0.015, "mean_absolute_difference_as_percent_of_the_mean_size": 0.5, "mean_absolute_difference_in_changes_between_members_as_percent_of_their_mean_size": 4.5}, "CCSD(T) against ωB97M-V": {"on_each_member's_sign": {"agree": 4, "disagree": 0}, "on_each_pair's_order": {"agree": 5, "disagree": 0, "too_close_to_tell": 1}, "mean_difference": 0.0925, "mean_absolute_difference_as_percent_of_the_mean_size": 1.2, "mean_absolute_difference_in_changes_between_members_as_percent_of_their_mean_size": 8.5}}}, {"quantity": "the adiabatic ionisation energy, in eV", "methods_and_checks": ["Single points in PySCF, in a triple-zeta basis with diffuse functions (quadruple zeta for CCSD(T)), on ωB97X-D3(BJ) structures, with a shared spin–orbit shift and, unless the value is vertical, zero-point energy. A member may never have been made. Each ion has the lowest form that any start reached. Other isomers weren't searched for, and may lie lower. The check that follows covers only the members that are marked as within it. On 23 measured adiabatic ionisation energies of transition metals' compounds (small oxides, carbonyls, Cp compounds and three monofluorides), ωB97M-V is off by a mean of 0.22 eV (2.9%), which passes the limit of 5% that was set beforehand, as do its trends."], "members": [{"member": "MoCp(OH) (X = Cp)", "ωB97M-V": 6.19, "PBE0-D3(BJ)": 6.07, "r²SCAN-D4": 6.05, "B2GP-PLYP-D3(BJ)": 6.15, "CCSD(T)": 6.18}, {"member": "MoF(OH) (X = F)", "ωB97M-V": 7.86, "PBE0-D3(BJ)": 7.9, "r²SCAN-D4": 7.82, "B2GP-PLYP-D3(BJ)": 7.8, "CCSD(T)": 7.84}, {"member": "MoCl(OH) (X = Cl)", "ωB97M-V": 7.9, "PBE0-D3(BJ)": 7.89, "r²SCAN-D4": 7.8, "B2GP-PLYP-D3(BJ)": 7.8, "CCSD(T)": 7.86}, {"member": "Mo(OH)2 (X = OH, hydroxo)", "ωB97M-V": 7.06, "PBE0-D3(BJ)": 7.08, "r²SCAN-D4": 7.02, "B2GP-PLYP-D3(BJ)": 6.96, "CCSD(T)": 7.02}], "agreement": {"margin": 0.05, "all methods": {"on_each_member's_sign": {"agree": 4, "disagree": 0}, "on_each_pair's_order": {"agree": 5, "disagree": 0, "too_close_to_tell": 1}}, "PBE0-D3(BJ) against ωB97M-V": {"on_each_member's_sign": {"agree": 4, "disagree": 0}, "on_each_pair's_order": {"agree": 5, "disagree": 0, "too_close_to_tell": 1}, "mean_difference": -0.0175, "mean_absolute_difference_as_percent_of_the_mean_size": 0.7, "mean_absolute_difference_in_changes_between_members_as_percent_of_their_mean_size": 8.6}, "r²SCAN-D4 against ωB97M-V": {"on_each_member's_sign": {"agree": 4, "disagree": 0}, "on_each_pair's_order": {"agree": 5, "disagree": 0, "too_close_to_tell": 1}, "mean_difference": -0.08, "mean_absolute_difference_as_percent_of_the_mean_size": 1.1, "mean_absolute_difference_in_changes_between_members_as_percent_of_their_mean_size": 6.1}, "B2GP-PLYP-D3(BJ) against ωB97M-V": {"on_each_member's_sign": {"agree": 4, "disagree": 0}, "on_each_pair's_order": {"agree": 5, "disagree": 0, "too_close_to_tell": 1}, "mean_difference": -0.075, "mean_absolute_difference_as_percent_of_the_mean_size": 1.0, "mean_absolute_difference_in_changes_between_members_as_percent_of_their_mean_size": 3.7}, "CCSD(T) against ωB97M-V": {"on_each_member's_sign": {"agree": 4, "disagree": 0}, "on_each_pair's_order": {"agree": 5, "disagree": 0, "too_close_to_tell": 1}, "mean_difference": -0.0275, "mean_absolute_difference_as_percent_of_the_mean_size": 0.4, "mean_absolute_difference_in_changes_between_members_as_percent_of_their_mean_size": 1.9}}}, {"quantity": "the adiabatic electron affinity, in eV", "methods_and_checks": ["Single points in PySCF, in a triple-zeta basis with diffuse functions (quadruple zeta for CCSD(T)), on ωB97X-D3(BJ) structures, with a shared spin–orbit shift and, unless the value is vertical, zero-point energy. A member may never have been made. Each ion has the lowest form that any start reached. Other isomers weren't searched for, and may lie lower. The check that follows covers only the members that are marked as within it. On 36 measured adiabatic electron affinities of transition metals' compounds (mostly oxides and carbonyls, with only two halides), ωB97M-V is off by a mean of 0.20 eV (9.8%), which passes the limit of 12% that was set beforehand, as do its trends."], "members": [{"member": "MoCp(OH) (X = Cp)", "note": "In the reference determinant of B2GP-PLYP-D3(BJ), MoCp(OH)⁻ is a mixture of spins (⟨S²⟩ is 1.63, against 0.75 for a pure doublet), which makes B2GP-PLYP-D3(BJ) less sure. In B2GP-PLYP-D3(BJ), MoCp(OH)⁻ slid away from the electronic state that it started in.", "ωB97M-V": 0.32, "PBE0-D3(BJ)": 0.19, "r²SCAN-D4": 0.26, "B2GP-PLYP-D3(BJ)": -0.08, "CCSD(T)": 0.49}, {"member": "MoF(OH) (X = F)", "note": "The methods disagree on the spin of MoF(OH)⁻: the quartet is lower in ωB97M-V, by up to 0.15 eV. The relaxed MoF(OH)⁻ is taken as the sextet in every method.", "ωB97M-V": 0.87, "PBE0-D3(BJ)": 0.95, "r²SCAN-D4": 0.9, "B2GP-PLYP-D3(BJ)": 0.93, "CCSD(T)": 1.0}, {"member": "MoCl(OH) (X = Cl)", "ωB97M-V": 1.44, "PBE0-D3(BJ)": 1.48, "r²SCAN-D4": 1.45, "B2GP-PLYP-D3(BJ)": 1.46, "CCSD(T)": 1.55}, {"member": "Mo(OH)2 (X = OH, hydroxo)", "note": "In the reference determinant of B2GP-PLYP-D3(BJ), Mo(OH)2⁻ is a mixture of spins (⟨S²⟩ is 4.06, against 3.75 for a pure quartet), which makes B2GP-PLYP-D3(BJ) less sure.", "ωB97M-V": 0.84, "PBE0-D3(BJ)": 0.59, "r²SCAN-D4": 0.52, "B2GP-PLYP-D3(BJ)": 0.72, "CCSD(T)": 0.87}], "agreement": {"margin": 0.05, "all methods": {"on_each_member's_sign": {"agree": 3, "disagree": 1}, "on_each_pair's_order": {"agree": 5, "disagree": 0, "too_close_to_tell": 1}}, "PBE0-D3(BJ) against ωB97M-V": {"on_each_member's_sign": {"agree": 4, "disagree": 0}, "on_each_pair's_order": {"agree": 5, "disagree": 0, "too_close_to_tell": 1}, "mean_difference": -0.065, "mean_absolute_difference_as_percent_of_the_mean_size": 14.4, "mean_absolute_difference_in_changes_between_members_as_percent_of_their_mean_size": 34.2}, "r²SCAN-D4 against ωB97M-V": {"on_each_member's_sign": {"agree": 4, "disagree": 0}, "on_each_pair's_order": {"agree": 5, "disagree": 0, "too_close_to_tell": 1}, "mean_difference": -0.085, "mean_absolute_difference_as_percent_of_the_mean_size": 12.1, "mean_absolute_difference_in_changes_between_members_as_percent_of_their_mean_size": 33.0}, "B2GP-PLYP-D3(BJ) against ωB97M-V": {"on_each_member's_sign": {"agree": 3, "disagree": 1}, "on_each_pair's_order": {"agree": 5, "disagree": 0, "too_close_to_tell": 1}, "mean_difference": -0.11, "mean_absolute_difference_as_percent_of_the_mean_size": 17.3, "mean_absolute_difference_in_changes_between_members_as_percent_of_their_mean_size": 44.8}, "CCSD(T) against ωB97M-V": {"on_each_member's_sign": {"agree": 4, "disagree": 0}, "on_each_pair's_order": {"agree": 5, "disagree": 0, "too_close_to_tell": 1}, "mean_difference": 0.11, "mean_absolute_difference_as_percent_of_the_mean_size": 12.7, "mean_absolute_difference_in_changes_between_members_as_percent_of_their_mean_size": 13.0}}}, {"quantity": "the peak of the total cross section for ionisation by electrons, in Å²", "methods_and_checks": ["The binary-encounter-Bethe (BEB) model, on PySCF's Hartree–Fock orbitals with its threshold moved to DFT's ionisation energy, or on G₀W₀'s levels from ωB97X-D3(BJ). Both have core potentials beyond Ne. On 1 measured peak cross section of a transition metal's compound, BEB on Hartree–Fock's levels is off by 0.30 Å² (2.0%), but that is too few to judge."], "members": [{"member": "MoCp(OH) (X = Cp)", "BEB on Hartree–Fock's levels": 18.2, "BEB on G₀W₀'s levels": 21.5}, {"member": "MoF(OH) (X = F)", "BEB on Hartree–Fock's levels": 7.41, "BEB on G₀W₀'s levels": 8.96}, {"member": "MoCl(OH) (X = Cl)", "BEB on Hartree–Fock's levels": 9.81, "BEB on G₀W₀'s levels": 11.5}, {"member": "Mo(OH)2 (X = OH, hydroxo)", "BEB on Hartree–Fock's levels": 8.54, "BEB on G₀W₀'s levels": 10.3}], "agreement": {"BEB on G₀W₀'s levels against BEB on Hartree–Fock's levels": {"on_each_member's_sign": {"agree": 4, "disagree": 0}, "on_each_pair's_order": {"agree": 6, "disagree": 0}, "mean_difference": 2.08, "mean_absolute_difference_as_percent_of_the_mean_size": 18.9, "mean_absolute_difference_in_changes_between_members_as_percent_of_their_mean_size": 15.8}}}, {"quantity": "the mean static electronic polarisability, in Å³", "methods_and_checks": ["ωB97M-V without its VV10 term, in PySCF, with all electrons in x2c-TZVPPall and diffuse functions. The polarisability is the electronic part alone, from the dipole in small static fields. The check that follows covers only the members that are marked as within it. On 16 measured polarisabilities (of hydrides, halides, three metallocenes and OsO4), ωB97M-V is off by a mean of 0.31 Å³ (3.6%), which passes the limit of 6% that was set beforehand, as do its trends."], "members": [{"member": "MoCp(OH) (X = Cp)", "ωB97M-V": 14.1}, {"member": "MoF(OH) (X = F)", "ωB97M-V": 7.54}, {"member": "MoCl(OH) (X = Cl)", "ωB97M-V": 9.54}, {"member": "Mo(OH)2 (X = OH, hydroxo)", "ωB97M-V": 8.55}]}]}